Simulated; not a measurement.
{"formula": "Y2MnRu3", "space_group": "P6_3/mmc", "property": "orbital make-up of the electronic states", "method": {"name": "r²SCAN, with Löwdin's projections of the states", "program": "our DFT code", "known_error": "In our tests on 61 crystals, our DFT code and VASP agreed within 0.05 eV on a centre and 1 point on a share nine times in ten, but another choice of orbitals often changes a share by 10 to 60% of itself, and typically moves a centre by 0.1 eV, or by 0.3 for an early metal's d and 0.7 for a metal's p."}, "notes": ["Our DFT code projects the states on free atoms' orbitals, made orthogonal by Löwdin's method, and our own script averages over energy, so counts and shares are approximate.", "A shell's centre is the mean energy of the middle 80% of its filled states, over all its element's atoms, and its marks are the means around their 10% and 90% points. Its count includes its share of the bonds, so a formally empty shell has one too.", "Energies are from the Fermi level, and states are counted down to −12 eV, or −17 for Y 4d. A shell may have gaps between its marks, so its centre is a mean and needn't be a level. Weight in a distant band can pull a mark far out, and the centre too.", "Densities of states are of both spins, and are converged to about 5%, except beside narrow peaks and in dips. Those at the Fermi level are averaged over about 0.1 eV, so beside a steep edge they take in its tail.", "The rest of the states lies in shells that aren't named, such as most elements' outer s, or in no orbital, as between the atoms. Most metals' empty p shells aren't projected on, so their neighbours' counts and shares take in part of that weight.", "The d shell of Y is wide enough to take in part of the neighbours' states, so its weight in the filled states and at the Fermi level can be too high.", "The remaining notes are on the crystal's structure and ground state.", "r²SCAN can give a metal moments that are too large, or that the real one lacks, and can choose the wrong order."], "structure": {"cell": {"a": 5.377, "c": 8.555}, "sites": [["Y", "4f", "1/3", "2/3", 0.0674], ["Mn", "2a", 0, 0, 0], ["Ru", "6h", 0.8287, 0.6574, 0.25]], "relaxed_in": "r²SCAN", "starting_structure": "a calculated one, made by putting other elements into a structure from the Materials Project or the Crystallography Open Database and relaxing it with the learned potential PET-OMat"}, "values": {"filled_shells": {"Y 4d": {"electrons_per_atom": 2.1, "centre_eV": -2.13, "lower_mark_eV": -4.1, "upper_mark_eV": -0.4}, "Mn 3d": {"electrons_per_atom": 5.5, "centre_eV": -2.9, "lower_mark_eV": -4.1, "upper_mark_eV": -0.9}, "Ru 4d": {"electrons_per_atom": 7.4, "centre_eV": -2.3, "lower_mark_eV": -4.0, "upper_mark_eV": -0.6}}, "states_at_the_fermi_level_per_eV_per_atom": 0.77, "mean_states_per_eV_per_atom_in_ranges_from_the_fermi_level": {"−1.5 to 0 eV": 1.07, "−0.3 to 0 eV": 0.93, "0 to 0.3 eV": 0.7, "0 to 1.5 eV": 0.83}, "shares_at_the_fermi_level_percent": {"Ru 4d": 57, "Y 4d": 21, "Mn 3d": 11, "the rest": 12}, "states_at_the_fermi_level_per_eV_per_atom_of_its_element": {"Y 4d": 0.48, "Mn 3d": 0.49, "Ru 4d": 0.87}}, "ground_state": {"method": "r²SCAN", "program": "our DFT code", "energy_above_hull_meV_per_atom": 0, "magnetic_order": "ferromagnetic"}, "notes_on_the_results": {"notes": ["Within 1.5 eV of the Fermi level the density of states, per eV and atom and averaged over about 0.1 eV, is highest (1.27) at −0.45 eV. Within 1.5 eV of the Fermi level it is lowest (0.53) at the upper end of that range."]}, "run_times": {"this_property": ["Our DFT code, r²SCAN single point with density of states (12 atoms, 256 k-points, 1,568-point k-mesh for the density of states, spin-polarised): 52 s on 16 vCPUs (Intel Xeon)."]}}